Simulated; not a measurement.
{"formula": "Li2BeSiS4", "space_group": "I-4", "property": "band gap under pressure", "method": {"name": "r²SCAN, from cells of slightly less and more volume with the shape and atoms relaxed, at 0 K", "program": "dft", "known_error": "In our tests of r²SCAN on nine mostly stiff crystals without moments, the gap's dE/d ln V was on average 1.0 eV from the measured one and its dE/dP 7 meV per GPa, though a soft crystal's error per GPa can be many times that."}, "notes": ["The remaining notes are on the crystal's structure and ground state.", "The gap in r²SCAN is typically 20 to 30% too narrow, by our tests."], "structure": {"cell": {"a": 5.488, "c": 9.454}, "sites": [["Li", "2a", 0, 0, 0], ["Li", "2c", 0, 0.5, 0.25], ["Be", "2b", 0, 0, 0.5], ["Si", "2d", 0, 0.5, 0.75], ["S", "8g", 0.2033, 0.2516, 0.6226]], "relaxed_in": "r²SCAN", "starting_structure": "a calculated one from the Alexandria database"}, "values": {"gap_slope_with_pressure_meV_per_GPa": -56.5, "gap_slope_with_log_volume_eV": 3.06, "least_direct_gap_slope_with_log_volume_eV": 3.06, "hydrostatic_bulk_modulus_GPa": 54.2}, "ground_state": {"method": "r²SCAN", "program": "dft", "energy_above_hull_meV_per_atom": 0, "band_gap_eV": 3.66, "magnetic_order": "none"}, "notes_on_the_results": {"notes": ["With 2% less and more volume (steps of 0.02 in ln V), and the shape and atoms relaxed, the pressure changes by +1.13 and −1.04 GPa, which is a bulk modulus of 54.2 GPa. Each 1% of volume changes a by 0.35% and c by 0.30%.", "The r²SCAN gap changes by −62 meV when squeezed and by +60 meV when stretched, so dE/d ln V is 3.06 eV and dE/dP is −56.5 meV per GPa.", "The gap stays direct, so the least direct gap has nearly the same slope."]}, "run_times": {"this_property": ["r²SCAN relaxation in a fixed cell, 5 runs (8 atoms, 245 k-points): from 3 s to 10 s (both of those: 1 step) on 16 vCPUs (Intel Xeon), summing to 39 s.", "r²SCAN single point with band energies, 3 runs (8 atoms, bands at 24 k-points): from 7 s to 8 s (both of those: 75 k-points) on 4 vCPUs (Intel Xeon), summing to 22 s.", "Together these used 12 vCPU-minutes."]}}